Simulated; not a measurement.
{"material": "amorphous SiO₂/largely crystalline HfO₂ with an oxide layer of 50% Ge and 50% Pm", "family": "dipole layers between amorphous silica and largely crystalline hafnia", "design": {"dopant": "Pm", "codopant": "Ge", "share": 50}, "added_cations_1e14_per_cm2": {"Ge": 3.63, "Pm": 3.63}, "method": "Learned potentials made this structure. NEP89 quenched the two films, and PET-MAD relaxed them, and then, with every mass set to 25 u, melted the middle of the stack at 5000 K, held it at 3200 K for 4.5 ps, cooled it to 1400 K in 9 ps and then to 100 K, and relaxed it. r²SCAN in our DFT code at 500 eV (PAW, Γ point, dipole correction) then relaxed it for up to 12 steps, towards 0.12 eV/Å. Atoms tagged 0 stayed where the potentials put them, and those tagged 2 moved as one body. The undoped stacks' and crystalline oxides' values were calculated beforehand in our DFT code, with the same PAW files. A threshold shift is the vacuum step of a blank, which is the same stack with a layer of HfO₂, less this stack's. The learned potential is poor for open 4f shells, so it melted La in place of Pm, and only the DFT relaxation tells the two apart. There Pm is trivalent, with its 4f electrons held in the core, so their levels are left out of the gap.", "check_against_measurements": "This method missed its check: for six elements, differences between mean shifts were 0.32 V off, where 0.25 was allowed and predicting no change gives 0.44. That supports a large change's direction, and not its size. The other quantities are unchecked. No measured shift was compared for Ge. No measured shift was compared for Pm.", "limits": "There is no silicon channel, gate metal or fixed charge, and the layer was put at the interface by hand. The potentials have no explicit long-range electrostatics. PET-MAD's energies favour large dipoles more than r²SCAN's do, so it probably exaggerates differences between layers. The slab's free faces can set its gap. The melt's height is fixed by an assumed volume for each oxide, which the added thickness mostly repeats.", "note": "This is one small glass. Its step scatters from glass to glass by 0.6 to 1.2 V, depending on the layer, so only the mean of many is a prediction. A state's shares are as our DFT code divides it among the atoms, and another division would give other shares.", "caution": "Some of these results are doubtful; see the notes after them.", "zero_of_the_shifts": "The blank only adds HfO₂ to HfO₂, which should shift nothing, yet its vacuum step lies 0.26 ± 0.05 V from that of the stack with no layer, for an unknown cause. So the zero of these shifts is unsure by about that much, and those from the blank were mostly more negative than the measured ones. This layer's mean shift is negative from the blank and positive from the stack with no layer, so the calculation doesn't show which way it moves a threshold.", "threshold_shift_of_all_cells_V": {"mean": -0.233, "standard_error": 0.072, "cells": 126, "mean_from_the_stack_with_no_layer": 0.036}, "r2SCAN": {"vacuum_step_hafnia_less_silica_eV": -0.757, "slab_gap_eV": 4.273, "highest_filled_state_shares": {"Si": 0.0, "O": 0.96, "Hf": 0.03, "Pm": 0.01, "Ge": 0.0}, "lowest_empty_state_shares": {"Si": 0.06, "O": 0.62, "Hf": 0.08, "Pm": 0.08, "Ge": 0.16}, "threshold_shift_V": -0.859, "largest_force_left_eV_per_angstrom": 0.109, "dopants": {"Ge": {"effective_coordination_number": 4.62, "oxygen_bond_angstrom": 1.813, "share_of_its_oxygens_on_Si": 0.19, "share_of_its_oxygens_on_Hf": 0.69}, "Pm": {"effective_coordination_number": 4.87, "oxygen_bond_angstrom": 2.335, "share_of_its_oxygens_on_Si": 0.17, "share_of_its_oxygens_on_Hf": 0.78}}, "Si_O_Si_bridges": 45, "oxygens_on_one_Si": 6, "O_O_bonds": 0}, "structure_from_the_learned_potentials": {"cell_angstrom": [10.5, 10.5, 29.0], "elements": "Si O Si O O O O O O Si O O O O Si Si O Si O Si O O O O Si O Si Si O O Si O O Si Si Si O O O Si O Si O O O Si Si Si Si O O O O O O O O O O O Si Si O O Si O O Si O O O O Hf O O O O O O O O O O O Hf Hf Hf O Hf O O O O O Hf Hf O O Hf O Hf O O O Hf O O O O Hf Hf O O Hf O O O O Hf Hf O O Hf Hf O O Hf O O Hf O O O Hf Hf O O O Hf O Hf O Hf O O Pm Ge O O O O Pm Pm Ge Ge O O O O O O O Pm O Ge O", "tags": "1110101011001010111000011000011000001001101011011110011011100010000111001111212221121112122211122121222212112221222121112112111221111221122122221111111111111111111111", "positions_angstrom": [[5.394, 9.988, 11.193], [10.269, 0.861, 10.015], [3.759, 0.733, 13.411], [9.895, 1.526, 6.061], [6.522, 3.028, 12.206], [2.95, 8.216, 5.339], [4.124, 10.327, 12.094], [3.954, 6.67, 8.764], [8.86, 2.045, 11.884], [9.837, 0.788, 11.588], [7.539, 0.433, 5.293], [5.524, 9.154, 5.264], [2.52, 5.605, 13.56], [8.316, 4.594, 7.705], [7.993, 9.041, 11.3], [4.426, 3.384, 8.587], [3.057, 2.139, 12.788], [7.224, 4.443, 8.856], [1.705, 2.45, 10.525], [0.412, 2.685, 6.604], [1.203, 8.597, 7.25], [1.874, 0.763, 8.228], [1.94, 2.366, 6.188], [6.111, 6.03, 12.192], [7.465, 6.042, 11.338], [10.326, 4.081, 6.039], [7.068, 9.426, 5.734], [8.041, 10.284, 8.334], [0.317, 2.795, 8.233], [5.044, 8.93, 10.019], [1.555, 2.282, 12.174], [9.375, 7.399, 7.284], [2.1, 6.208, 6.833], [9.219, 7.242, 5.667], [4.06, 9.236, 5.994], [2.875, 1.327, 7.038], [0.796, 3.502, 12.905], [3.12, 4.274, 8.258], [8.546, 5.795, 5.342], [8.165, 3.382, 12.507], [6.592, 9.344, 12.082], [1.636, 7.568, 6.06], [8.27, 7.462, 11.392], [5.764, 4.244, 8.234], [7.355, 3.076, 9.765], [6.175, 2.463, 10.686], [8.265, 1.59, 6.17], [3.965, 8.286, 9.009], [1.335, 7.484, 10.226], [4.712, 3.117, 10.215], [7.804, 9.727, 9.827], [0.289, 7.352, 5.134], [3.415, 0.221, 5.995], [7.195, 5.772, 9.75], [2.535, 8.505, 9.783], [9.588, 9.929, 7.998], [8.441, 4.781, 11.744], [5.952, 0.895, 10.566], [9.192, 9.873, 11.991], [7.849, 1.303, 7.748], [10.303, 8.498, 8.048], [2.657, 5.803, 8.308], [1.575, 6.04, 9.491], [7.112, 9.356, 7.366], [8.732, 4.411, 6.161], [4.313, 8.902, 7.545], [8.168, 8.371, 5.133], [0.94, 1.699, 9.261], [0.706, 0.929, 12.429], [10.479, 8.097, 9.599], [4.19, 2.051, 7.684], [7.878, 3.098, 5.668], [4.18, 10.05, 18.564], [1.045, 7.788, 14.584], [7.782, 1.138, 16.608], [9.115, 3.372, 17.742], [0.775, 4.305, 23.866], [4.158, 3.258, 19.801], [4.276, 4.305, 23.866], [0.776, 9.554, 23.867], [9.528, 1.896, 21.857], [0.741, 0.638, 20.16], [0.809, 3.233, 19.726], [7.776, 9.553, 23.866], [8.045, 9.912, 18.209], [4.419, 4.801, 18.546], [6.11, 7.568, 19.793], [4.278, 9.553, 23.866], [2.631, 7.186, 19.689], [6.027, 9.871, 22.047], [6.025, 1.898, 21.857], [9.528, 9.87, 22.046], [5.443, 1.16, 18.078], [0.974, 4.751, 15.644], [2.946, 5.251, 15.732], [2.526, 8.403, 23.437], [4.273, 7.113, 23.804], [10.403, 2.325, 15.353], [9.527, 3.154, 23.439], [7.766, 6.06, 20.125], [4.277, 5.738, 22.336], [7.779, 4.304, 23.867], [7.779, 7.112, 23.807], [4.278, 1.864, 23.814], [9.505, 7.338, 19.794], [2.526, 4.623, 22.048], [3.63, 7.148, 15.542], [0.818, 6.46, 20.229], [9.528, 4.618, 22.044], [6.027, 3.153, 23.44], [9.528, 8.403, 23.438], [9.949, 0.948, 17.999], [0.777, 7.112, 23.811], [4.278, 0.491, 22.341], [2.521, 7.149, 21.853], [4.271, 5.961, 20.259], [0.778, 1.863, 23.812], [4.332, 8.475, 19.917], [7.838, 4.964, 18.237], [2.495, 8.953, 15.555], [2.528, 1.901, 21.859], [7.707, 5.808, 16.381], [9.553, 2.293, 19.708], [2.527, 3.155, 23.441], [2.172, 8.985, 18.963], [4.103, 9.472, 16.631], [2.43, 2.109, 19.799], [6.028, 4.621, 22.049], [6.028, 7.146, 21.855], [6.083, 2.197, 19.682], [7.847, 8.598, 19.88], [9.951, 9.051, 18.741], [7.856, 3.371, 19.94], [7.778, 0.488, 22.339], [0.776, 5.74, 22.337], [9.53, 6.175, 18.214], [2.907, 6.109, 17.966], [7.777, 1.862, 23.809], [0.778, 0.491, 22.34], [6.149, 3.706, 18.119], [7.779, 5.738, 22.337], [9.53, 7.146, 21.855], [6.027, 8.404, 23.437], [2.528, 9.875, 22.05], [4.254, 0.755, 20.279], [9.696, 7.073, 16.109], [0.921, 10.174, 18.399], [5.007, 1.223, 14.253], [8.105, 8.707, 16.563], [10.069, 5.714, 13.79], [2.699, 10.367, 14.228], [5.958, 7.695, 16.225], [4.387, 4.628, 12.608], [10.397, 3.933, 14.422], [9.299, 1.997, 16.638], [8.584, 3.554, 14.052], [4.587, 4.444, 14.757], [7.764, 0.817, 19.876], [6.112, 9.069, 18.232], [2.411, 0.865, 18.212], [0.988, 9.498, 16.698], [3.631, 3.788, 17.003], [5.559, 2.438, 16.057], [1.172, 7.31, 11.796], [1.064, 6.547, 13.362], [5.904, 6.312, 18.197]]}, "structure_after_r2SCAN": {"cell_angstrom": [10.5, 10.5, 29.0], "elements": "Si O Si O O O O O O Si O O O O Si Si O Si O Si O O O O Si O Si Si O O Si O O Si Si Si O O O Si O Si O O O Si Si Si Si O O O O O O O O O O O Si Si O O Si O O Si O O O O Hf O O O O O O O O O O O Hf Hf Hf O Hf O O O O O Hf Hf O O Hf O Hf O O O Hf O O O O Hf Hf O O Hf O O O O Hf Hf O O Hf Hf O O Hf O O Hf O O O Hf Hf O O O Hf O Hf O Hf O O Pm Ge O O O O Pm Pm Ge Ge O O O O O O O Pm O Ge O", "tags": "1110101011001010111000011000011000001001101011011110011011100010000111001111212221121112122211122121222212112221222121112112111221111221122122221111111111111111111111", "positions_angstrom": [[5.437, 10.036, 11.142], [10.296, 0.861, 10.022], [3.85, 0.826, 13.382], [9.895, 1.526, 6.061], [6.555, 3.031, 12.191], [2.95, 8.216, 5.339], [4.192, 10.45, 12.038], [3.954, 6.67, 8.764], [8.886, 2.067, 11.864], [9.878, 0.816, 11.601], [7.539, 0.433, 5.293], [5.524, 9.154, 5.264], [2.69, 5.639, 13.418], [8.316, 4.594, 7.705], [8.028, 9.061, 11.302], [4.426, 3.384, 8.587], [3.113, 2.216, 12.759], [7.224, 4.474, 8.85], [1.761, 2.444, 10.484], [0.412, 2.685, 6.604], [1.203, 8.597, 7.25], [1.874, 0.763, 8.228], [1.94, 2.366, 6.188], [6.095, 5.986, 12.091], [7.478, 6.053, 11.302], [10.326, 4.081, 6.039], [7.068, 9.426, 5.734], [8.041, 10.284, 8.334], [0.317, 2.795, 8.233], [5.061, 8.948, 10.004], [1.608, 2.328, 12.133], [9.375, 7.399, 7.284], [2.1, 6.208, 6.833], [9.219, 7.242, 5.667], [4.06, 9.236, 5.994], [2.875, 1.327, 7.038], [0.845, 3.582, 12.787], [3.12, 4.274, 8.258], [8.546, 5.795, 5.342], [8.206, 3.409, 12.491], [6.621, 9.403, 12.048], [1.636, 7.568, 6.06], [8.267, 7.48, 11.429], [5.764, 4.244, 8.234], [7.382, 3.12, 9.758], [6.214, 2.482, 10.667], [8.265, 1.59, 6.17], [3.976, 8.288, 9.011], [1.344, 7.502, 10.221], [4.735, 3.125, 10.218], [7.832, 9.707, 9.817], [0.289, 7.352, 5.134], [3.415, 0.221, 5.995], [7.243, 5.827, 9.702], [2.548, 8.516, 9.772], [9.588, 9.929, 7.998], [8.456, 4.802, 11.709], [6.026, 0.916, 10.476], [9.224, 9.898, 11.993], [7.849, 1.303, 7.748], [10.303, 8.498, 8.048], [2.657, 5.803, 8.308], [1.574, 6.054, 9.486], [7.112, 9.356, 7.366], [8.732, 4.411, 6.161], [4.313, 8.902, 7.545], [8.168, 8.371, 5.133], [0.952, 1.701, 9.257], [0.754, 0.983, 12.426], [10.484, 8.107, 9.596], [4.19, 2.051, 7.684], [7.878, 3.098, 5.668], [4.35, 10.199, 18.453], [1.222, 7.752, 14.596], [7.89, 1.328, 16.5], [9.305, 3.546, 17.572], [0.987, 4.487, 23.718], [4.378, 3.432, 19.696], [4.489, 4.487, 23.718], [0.988, 9.736, 23.719], [9.74, 2.078, 21.709], [0.948, 0.822, 20.012], [1.01, 3.402, 19.578], [7.989, 9.735, 23.718], [8.255, 10.066, 18.09], [4.638, 4.95, 18.422], [6.32, 7.738, 19.667], [4.49, 9.736, 23.718], [2.839, 7.339, 19.554], [6.24, 10.053, 21.899], [6.237, 2.08, 21.709], [9.74, 10.052, 21.898], [5.573, 1.334, 17.932], [1.175, 4.802, 15.508], [3.128, 5.329, 15.653], [2.738, 8.585, 23.289], [4.486, 7.296, 23.656], [10.55, 2.405, 15.223], [9.74, 3.336, 23.291], [7.989, 6.218, 19.959], [4.489, 5.921, 22.188], [7.991, 4.486, 23.719], [7.991, 7.294, 23.659], [4.49, 2.046, 23.665], [9.72, 7.485, 19.634], [2.739, 4.805, 21.9], [3.896, 7.195, 15.413], [1.023, 6.607, 20.07], [9.74, 4.8, 21.896], [6.239, 3.335, 23.292], [9.74, 8.585, 23.29], [10.109, 1.094, 17.854], [0.989, 7.294, 23.663], [4.49, 0.674, 22.193], [2.733, 7.331, 21.705], [4.488, 6.128, 20.114], [0.99, 2.045, 23.664], [4.532, 8.627, 19.783], [8.045, 5.141, 18.056], [2.678, 8.976, 15.48], [2.741, 2.083, 21.71], [7.848, 5.969, 16.206], [9.759, 2.46, 19.565], [2.739, 3.337, 23.293], [2.365, 9.147, 18.874], [4.282, 9.503, 16.548], [2.638, 2.291, 19.641], [6.24, 4.803, 21.9], [6.24, 7.329, 21.707], [6.288, 2.354, 19.533], [8.059, 8.747, 19.739], [10.155, 9.234, 18.653], [8.059, 3.529, 19.79], [7.99, 0.671, 22.191], [0.989, 5.922, 22.189], [9.724, 6.385, 17.994], [3.122, 6.253, 17.826], [7.989, 2.044, 23.661], [0.991, 0.673, 22.192], [6.358, 3.869, 17.953], [7.991, 5.92, 22.189], [9.742, 7.328, 21.707], [6.239, 8.586, 23.288], [2.74, 10.057, 21.901], [4.458, 0.921, 20.136], [9.744, 7.222, 15.922], [1.118, 10.328, 18.27], [5.086, 1.331, 14.225], [8.27, 8.855, 16.437], [10.166, 5.778, 13.748], [2.812, 10.404, 14.166], [6.098, 7.876, 16.245], [4.494, 4.552, 12.601], [10.513, 4.011, 14.341], [9.43, 2.135, 16.507], [8.661, 3.612, 14.017], [4.738, 4.421, 14.712], [7.95, 0.974, 19.732], [6.304, 9.256, 18.132], [2.602, 1.019, 18.069], [1.193, 9.605, 16.595], [3.804, 3.875, 16.955], [5.677, 2.56, 16.005], [1.188, 7.37, 11.793], [1.206, 6.549, 13.33], [6.107, 6.477, 18.067]]}, "notes_on_the_results": {"known_limit": "Where our DFT code holds a lanthanide's 4f shell in the core, it uses pslibrary's PAW files with an added f projector. That projector was set by agreement with VASP, so a repeat in VASP isn't wholly independent. "}, "run_times": ["melt and quench of 2 cells with the learned potential PET-MAD, 64 runs (166 atoms): 2,229 to 7,440 s each on 4 vCPUs (AMD EPYC, Intel Xeon).", "r²SCAN relaxation in our DFT code, 127 runs (166 atoms): 146 to 2,264 s each on 16 vCPUs (AMD EPYC, Intel Xeon).", "HSE06 single point in our DFT code, 4 runs (166 atoms): 524 to 1,050 s each on 16 vCPUs (AMD EPYC, Intel Xeon)."]}